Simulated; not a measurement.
{"material": "amorphous Nb₀.₆Hf₀.₄O₁.₆₇N₀.₄₂ on InGaAs₂", "family": "amorphous insulators on silicon, germanium and other cubic channels", "design": {"channel": "InGaAs2", "host": "Nb", "guest": "Hf", "share": 0.4, "nitrogen": 0.2}, "what": "one cell of amorphous Nb₀.₆Hf₀.₄O₁.₆₇N₀.₄₂", "formula": "Hf13Nb20N14O55", "method": "Quenched from the melt with the learned potential PET-MAD, which also gave the vibrations, and relaxed with its cell in r²SCAN (our DFT code). The gap with vibrations is from one snapshot, so its difference from the gap at rest is noisy. A gap is at Γ. It passes over one filled level for every 20 anions, and up to as many empty ones that are spread over fewer than ten atoms. The optical permittivity is from r²SCAN in VASP.", "check_against_measurements": {"summary": "This method failed its check, against internal photoemission from one group on 12 channels and photoemission from seven groups on silicon. Between channels, a change in the insulator's conduction edge over the channel's valence edge was 0.68 eV off (root mean square), where 0.5 was allowed and predicting no change gives 0.70. A change of insulator was 0.69 eV off for electrons, against 0.64, and 0.87 for holes, against 0.92. Without silica, both were about twice as far off as predicting no change. Against internal photoemission, the conduction edges of insulators other than silica lay 0.5 eV too low on silicon, on average, and 0.5 eV too high on germanium. Barriers for holes were 0.7 eV too high on average, and Al₂O₃'s and HfO₂'s on silicon 0.9 to 2.3 eV too high. Nine of the alloy channels weren't compared, SiGe among them. The channel's gap, which the barrier for electrons subtracts, is unchecked, as are the density, the permittivity and the bonds.", "properties": {}}, "caveats": ["By our own rule, a cell is partly crystallised if its cations' strongest Bragg peak is over half a perfect crystal's. Glassy ones have 0.15 to 0.4 of it, and some lie between.", "The hybrid's gaps of these glasses can miss those of real films by about 2 eV either way. Silica's is 9.9 eV against a measured 8.9 (Afanas'ev and Stesmans, 2000)."], "quench_ps": 13.8, "partly_crystallised": false, "gap_ev": {"r2scan": 2.936, "hse06": 3.773, "dielectric_dependent_pbe0": 4.216, "dielectric_dependent_pbe0_with_vibrations": 3.886}, "cations": {"Hf": {"anions_around": 6.077, "median_bond_angstrom": 2.12}, "Nb": {"anions_around": 5.6, "median_bond_angstrom": 2.017}}, "largest_force_left_ev_angstrom": 0.043, "structure_from_learned_potential": {"lattice_angstrom": [[11.31, 0.0, 0.0], [0.0, 11.31, 0.0], [0.0, 0.0, 11.31]], "sites_fractional": [["O", 0.9801, 0.4067, 0.442], ["O", 0.9277, 0.2422, 0.0694], ["O", 0.6044, 0.3145, 0.169], ["N", 0.6873, 0.8192, 0.319], ["Nb", 0.9456, 0.1259, 0.207], ["O", 0.6527, 0.169, 0.7351], ["N", 0.3116, 0.5181, 0.498], ["O", 0.1197, 0.5599, 0.677], ["O", 0.751, 0.4637, 0.3283], ["Nb", 0.1111, 0.9047, 0.0495], ["Hf", 0.5768, 0.5879, 0.619], ["Hf", 0.0666, 0.3909, 0.5997], ["O", 0.7953, 0.467, 0.046], ["O", 0.1363, 0.9496, 0.9021], ["Hf", 0.7683, 0.7994, 0.7787], ["O", 0.5075, 0.5453, 0.2825], ["O", 0.475, 0.1069, 0.0138], ["Hf", 0.7994, 0.7818, 0.4544], ["Nb", 0.8525, 0.5121, 0.4517], ["O", 0.7476, 0.6308, 0.5455], ["O", 0.5995, 0.7429, 0.7368], ["O", 0.1073, 0.2021, 0.1903], ["O", 0.285, 0.5312, 0.8687], ["O", 0.196, 0.7993, 0.5093], ["Nb", 0.1078, 0.9156, 0.4291], ["O", 0.0273, 0.5844, 0.8992], ["Hf", 0.3239, 0.0102, 0.9025], ["Nb", 0.3318, 0.4771, 0.3405], ["O", 0.5048, 0.3347, 0.8787], ["N", 0.5516, 0.082, 0.2728], ["O", 0.3238, 0.8368, 0.8291], ["O", 0.4589, 0.2536, 0.6155], ["N", 0.9432, 0.7945, 0.1365], ["N", 0.413, 0.8303, 0.3315], ["Nb", 0.0197, 0.7191, 0.2563], ["Hf", 0.2986, 0.1887, 0.6126], ["O", 0.3953, 0.6784, 0.6545], ["Hf", 0.7685, 0.8557, 0.1431], ["Nb", 0.7172, 0.0447, 0.6212], ["Nb", 0.7234, 0.61, 0.9951], ["O", 0.233, 0.1571, 0.9638], ["O", 0.9362, 0.7632, 0.7196], ["Nb", 0.5652, 0.3218, 0.7275], ["N", 0.145, 0.2499, 0.5028], ["O", 0.9785, 0.2524, 0.6607], ["Nb", 0.5939, 0.3945, 0.3534], ["Nb", 0.553, 0.7189, 0.2874], ["Hf", 0.1548, 0.5652, 0.0208], ["Nb", 0.221, 0.2639, 0.0797], ["O", 0.9855, 0.014, 0.0894], ["N", 0.2382, 0.3527, 0.6847], ["O", 0.7598, 0.7815, 0.9605], ["O", 0.4367, 0.3318, 0.3259], ["O", 0.4176, 0.8928, 0.5738], ["N", 0.8034, 0.2151, 0.2461], ["O", 0.6588, 0.2547, 0.415], ["O", 0.5705, 0.572, 0.958], ["O", 0.9121, 0.4916, 0.6365], ["N", 0.3031, 0.0887, 0.4401], ["N", 0.9653, 0.8497, 0.413], ["O", 0.7603, 0.8729, 0.6037], ["O", 0.7464, 0.9755, 0.7997], ["Nb", 0.4459, 0.8345, 0.7256], ["Hf", 0.3155, 0.7614, 0.1682], ["O", 0.1727, 0.7448, 0.0421], ["Nb", 0.4813, 0.1927, 0.1617], ["N", 0.8281, 0.1031, 0.51], ["O", 0.5315, 0.6866, 0.4671], ["O", 0.3776, 0.3397, 0.0767], ["O", 0.7025, 0.6764, 0.1462], ["O", 0.459, 0.4776, 0.7123], ["O", 0.3002, 0.082, 0.7454], ["O", 0.2142, 0.3686, 0.2968], ["O", 0.2766, 0.9361, 0.0837], ["O", 0.7991, 0.6131, 0.8272], ["O", 0.1406, 0.3893, 0.0185], ["O", 0.1533, 0.8409, 0.2646], ["O", 0.5029, 0.9681, 0.8263], ["O", 0.3215, 0.1668, 0.2077], ["O", 0.6942, 0.9836, 0.0512], ["Hf", 0.4212, 0.4763, 0.9672], ["Nb", 0.7082, 0.103, 0.3551], ["O", 0.0763, 0.5827, 0.1812], ["N", 0.6056, 0.0332, 0.5029], ["O", 0.3266, 0.5804, 0.0873], ["N", 0.0469, 0.0901, 0.3625], ["Nb", 0.7777, 0.3023, 0.0928], ["O", 0.7074, 0.2209, 0.9714], ["Nb", 0.2903, 0.5046, 0.6903], ["Hf", 0.4513, 0.989, 0.4108], ["Nb", 0.9599, 0.6061, 0.7532], ["Hf", 0.3464, 0.7166, 0.4759], ["N", 0.9096, 0.6418, 0.3743], ["O", 0.4858, 0.7543, 0.1352], ["O", 0.2865, 0.6434, 0.3082], ["O", 0.6718, 0.4394, 0.6945], ["Hf", 0.636, 0.0672, 0.9147], ["O", 0.5656, 0.4588, 0.4967], ["O", 0.8253, 0.9993, 0.2635], ["Nb", 0.1963, 0.1915, 0.3508], ["Nb", 0.9984, 0.14, 0.5364], ["O", 0.0763, 0.0074, 0.584]]}, "structure_after_r2scan": {"lattice_angstrom": [[11.427, 0.022, 0.117], [0.022, 11.615, 0.057], [0.117, 0.057, 10.75]], "sites_fractional": [["O", 0.9735, 0.3962, 0.4481], ["O", 0.9252, 0.2309, 0.0526], ["O", 0.6057, 0.3194, 0.163], ["N", 0.6952, 0.8124, 0.3174], ["Nb", 0.9449, 0.1296, 0.2046], ["O", 0.6528, 0.1662, 0.7353], ["N", 0.3141, 0.5303, 0.4859], ["O", 0.1206, 0.558, 0.6755], ["O", 0.7464, 0.4699, 0.3325], ["Nb", 0.106, 0.8981, 0.0579], ["Hf", 0.5756, 0.5864, 0.6232], ["Hf", 0.0629, 0.3847, 0.6114], ["O", 0.7935, 0.4606, 0.0394], ["O", 0.1348, 0.9372, 0.9016], ["Hf", 0.7686, 0.7962, 0.7754], ["O", 0.5125, 0.552, 0.2746], ["O", 0.4676, 0.1059, 0.0091], ["Hf", 0.8047, 0.7719, 0.4554], ["Nb", 0.8558, 0.5088, 0.4556], ["O", 0.7453, 0.6268, 0.5496], ["O", 0.6006, 0.7397, 0.7424], ["O", 0.0995, 0.2135, 0.1893], ["O", 0.284, 0.5452, 0.8696], ["O", 0.202, 0.8086, 0.5158], ["Nb", 0.1011, 0.9164, 0.4393], ["O", 0.0265, 0.6015, 0.9095], ["Hf", 0.3236, 0.0096, 0.9034], ["Nb", 0.3263, 0.4868, 0.3072], ["O", 0.5257, 0.3292, 0.8844], ["N", 0.5456, 0.0954, 0.2701], ["O", 0.328, 0.8354, 0.8442], ["O", 0.4589, 0.2585, 0.6164], ["N", 0.9573, 0.7913, 0.1388], ["N", 0.4213, 0.8365, 0.33], ["Nb", 0.0394, 0.7135, 0.2591], ["Hf", 0.3004, 0.1964, 0.6133], ["O", 0.3967, 0.6763, 0.6607], ["Hf", 0.779, 0.8507, 0.142], ["Nb", 0.7177, 0.0418, 0.6235], ["Nb", 0.725, 0.6019, 0.9926], ["O", 0.2211, 0.1515, 0.956], ["O", 0.9343, 0.7604, 0.7062], ["Nb", 0.5736, 0.3186, 0.7228], ["N", 0.1416, 0.2497, 0.5066], ["O", 0.9784, 0.249, 0.6782], ["Nb", 0.5911, 0.4012, 0.349], ["Nb", 0.5603, 0.7169, 0.2801], ["Hf", 0.1631, 0.5637, 0.0247], ["Nb", 0.2143, 0.2667, 0.0655], ["O", 0.9863, 0.0102, 0.0923], ["N", 0.2394, 0.358, 0.6857], ["O", 0.7714, 0.7752, 0.9626], ["O", 0.4341, 0.3477, 0.307], ["O", 0.4208, 0.8906, 0.5761], ["N", 0.8108, 0.2261, 0.2512], ["O", 0.6498, 0.2625, 0.4172], ["O", 0.5729, 0.5665, 0.9591], ["O", 0.9144, 0.4902, 0.6469], ["N", 0.3066, 0.0955, 0.4412], ["N", 0.9675, 0.842, 0.4189], ["O", 0.757, 0.8736, 0.5969], ["O", 0.7442, 0.9691, 0.8017], ["Nb", 0.4484, 0.8275, 0.7322], ["Hf", 0.325, 0.7888, 0.1733], ["O", 0.1801, 0.739, 0.0655], ["Nb", 0.4768, 0.2052, 0.1548], ["N", 0.8263, 0.1115, 0.5125], ["O", 0.5316, 0.6864, 0.4656], ["O", 0.3723, 0.3294, 0.0495], ["O", 0.7042, 0.674, 0.1483], ["O", 0.4573, 0.4783, 0.7348], ["O", 0.3005, 0.0791, 0.7384], ["O", 0.2167, 0.3728, 0.2925], ["O", 0.2752, 0.9414, 0.0852], ["O", 0.799, 0.6135, 0.8224], ["O", 0.1372, 0.3916, 0.0025], ["O", 0.1517, 0.8589, 0.267], ["O", 0.5017, 0.9652, 0.8229], ["O", 0.3165, 0.1769, 0.2032], ["O", 0.6811, 0.9653, 0.0568], ["Hf", 0.4257, 0.4714, 0.9467], ["Nb", 0.7005, 0.1143, 0.3537], ["O", 0.0722, 0.5697, 0.1881], ["N", 0.6061, 0.0347, 0.5008], ["O", 0.3259, 0.5384, 0.1082], ["N", 0.0486, 0.0867, 0.3648], ["Nb", 0.7801, 0.2978, 0.0877], ["O", 0.7046, 0.2021, 0.9813], ["Nb", 0.2903, 0.5071, 0.6753], ["Hf", 0.4521, 0.9919, 0.4122], ["Nb", 0.9671, 0.611, 0.7537], ["Hf", 0.347, 0.7212, 0.4744], ["N", 0.923, 0.6348, 0.3796], ["O", 0.4853, 0.748, 0.1229], ["O", 0.2736, 0.6636, 0.3037], ["O", 0.6731, 0.4396, 0.691], ["Hf", 0.6301, 0.0577, 0.9196], ["O", 0.5522, 0.4603, 0.4997], ["O", 0.8149, 0.0114, 0.2617], ["Nb", 0.193, 0.1895, 0.3505], ["Nb", 0.9939, 0.1413, 0.545], ["O", 0.0593, 0.0084, 0.5994]]}, "run_times": ["r²SCAN and HSE06 on the channel's crystal in our DFT code (8 atoms): 279 s on 16 vCPUs (AMD EPYC).", "melt, quench and vibrations of the glass with PET-MAD, 6 runs (102 atoms): 808 to 2,005 s each on 4 vCPUs (AMD EPYC, Intel Xeon).", "r²SCAN relaxation of the glass in our DFT code, 6 runs (102 atoms): 357 to 1,742 s each on 16 vCPUs (Intel Xeon).", "levels of the glass in our DFT code, once with HSE06 and twice with dielectric-dependent PBE0, 6 runs (102 atoms): 383 to 773 s each on 16 vCPUs (Intel Xeon).", "melt and quench of the insulator on the channel with PET-MAD, 10 runs (238 atoms): 601 to 1,536 s each on 16 vCPUs (AMD EPYC, Intel Xeon).", "r²SCAN relaxation of the stack in our DFT code, 10 runs (238 atoms): 359 to 952 s each on 16 vCPUs (Intel Xeon)."]}